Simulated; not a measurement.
{"formula": "NaMg4Bi3", "space_group": "R-3m", "property": "relaxed structure and formation energy", "method": {"name": "r²SCAN+rVV10", "program": "dft"}, "notes": ["A learned potential took the relaxation's first steps, and DFT finished it. No distortion of lower symmetry was looked for, except any that an order of spins or orbitals brings, so the crystal may be unstable against one.", "The hull is built from a list of measured and predicted phases of these elements, in the same method. Most of those were relaxed by a learned potential and then loosely by DFT, which in a few left the potential's cell as it was.", "Without spin–orbit coupling, which lowers free atoms of Tl, Pb, Bi and Po, the cohesive energy is too high.", "A label such as Mg1 counts that element's sites, in the structure's order.", "The formation energy is relative to bcc Na, hcp Mg and rhombohedral Bi.", "Without spin–orbit coupling, the gap in r²SCAN+rVV10 of a compound of Pb, Bi or Po can be far wider than the real one, as it is in PbTe and Bi₂Te₃.", "With spin–orbit coupling a gap in r²SCAN+rVV10 is usually too narrow, so it needn't be nearer the real one than the gap without."], "caution": "Some of these results are doubtful; see the notes after them.", "values": {"formation_energy_eV_per_atom": -0.389, "energy_above_hull_meV_per_atom": 0, "cohesive_energy_eV_per_atom": 2.39, "band_gap_eV": 0.45, "gap_is_direct": true, "least_direct_gap_eV": 0.45, "density_g_per_cm3": 5.27, "volume_Å3_per_atom": 29.41, "magnetic_order": "none", "formation_energy_with_spin_orbit_eV_per_atom": -0.365, "band_gap_with_spin_orbit_eV": 0.0, "states_at_fermi_level_with_spin_orbit_per_eV_per_atom": null, "dimensions_of_bonding": 3, "is_polar": false, "nearest_neighbours_Å": {"Mg–Bi": 2.82, "Na–Bi": 3.34}, "neighbours": {"Na": "6 Bi at 3.34 Å and 6 Mg at 3.84 Å", "Mg1": "4 Bi (1 at 2.82 and 3 at 3.02 Å) and 3 Mg at 3.44 Å", "Mg2": "4 Bi (3 at 2.87 and 1 at 3.27 Å), 3 Mg at 3.44 Å and 3 Na at 3.84 Å", "Bi1": "8 Mg (6 at 3.02 and 2 at 3.27 Å) [cube]", "Bi2": "4 Mg (1 at 2.82 and 3 at 2.87 Å) and 3 Na at 3.34 Å"}, "lowest_mixture_of_other_formulas": [{"formula": "Mg3Bi2", "space_group": "P-3m1", "share_of_atoms": 0.625, "formation_energy_eV_per_atom": -0.31, "structure_is_from": "the Materials Project"}, {"formula": "NaMgBi", "space_group": "P4/nmm", "share_of_atoms": 0.375, "formation_energy_eV_per_atom": -0.52, "structure_is_by_analogy": true}], "energy_above_that_mixture_meV_per_atom": 0}, "structure": {"cell": {"a": 4.786, "c": 35.585}, "sites": [["Na", "3a", 0, 0, 0], ["Mg", "6c", 0, 0, 0.2011], ["Mg", "6c", 0, 0, 0.4081], ["Bi", "3b", 0, 0, 0.5], ["Bi", "6c", 0, 0, 0.2804]], "relaxed_in": "r²SCAN+rVV10", "before_relaxation": {"source": "a guess, made by putting other elements into another crystal's structure, and relaxing or resizing it with learned potentials", "space_group": "R-3m", "cell": {"a": 4.821, "c": 36.047}, "sites": [["Na", "3a", 0, 0, 0], ["Mg", "6c", 0, 0, 0.1999], ["Mg", "6c", 0, 0, 0.4097], ["Bi", "3b", 0, 0, 0.5], ["Bi", "6c", 0, 0, 0.2783]]}}, "notes_on_the_results": {"notes": ["The values with spin–orbit coupling rest on a further run, with no atom moved. All the others leave it out. In our tests on four compounds of Pb, formation energies lay 0.12 eV per atom below measured enthalpies on average without the coupling, and 0.03 below with it. Its states at the Fermi level have no value with spin–orbit coupling, since the mesh of k-points doesn't resolve so few.", "With a gap as narrow as this crystal's, r²SCAN+rVV10 can put the wrong valley lowest, as it does in Ge.", "Another structure of this formula, one from OQMD in space group P4/mmm, lies 43 meV per atom above the crystal.", "The relaxed crystal is itself among the listed phases, one built by analogy with a form of NaCd₄As₃.", "No moments survive from a start with parallel spins.", "The band gap is direct, at Γ.", "With spin–orbit coupling any gap is at most 0.03 eV."], "on_the_method": {"known_error": "On compounds with a large volume per atom in our tests, it missed measured formation enthalpies by 0.06 eV per atom and volumes by 1.7% on average. Its competing phases and elements may have used any of our builds. Put on one zero, their energies agreed within 0.13 meV per atom in nine of ten, but about one magnetic run in fifty ended in another state."}}, "run_times": {"relaxation_and_ground_state": ["The learned potential PET-MAD, first guess at the structure, which DFT may not use (8 atoms): 17 s on 4 vCPUs (AMD EPYC).", "r²SCAN+rVV10 single point, 3 runs (8 atoms): from 9 s (64 k-points) to 14 s (49 k-points, spin-polarised) on 4 vCPUs (Intel Xeon), summing to 33 s.", "r²SCAN+rVV10 relaxation (8 atoms, 100 k-points, 6 steps): 33 s on 4 vCPUs (Intel Xeon).", "r²SCAN+rVV10 single point with band energies (8 atoms, 100 k-points, bands at 80 k-points): 8 s on 16 vCPUs (Intel Xeon).", "r²SCAN+rVV10 single point with band energies (8 atoms, 100 k-points, bands at 19 k-points): 15 s on 4 vCPUs (Intel Xeon).", "r²SCAN+rVV10+SOC single point with band energies (8 atoms, 64 k-points, bands at 7 k-points): 19 s on 16 vCPUs (Intel Xeon).", "r²SCAN+rVV10+SOC single point with density of states (8 atoms, 100 k-points, 800-point k-mesh for the density of states): 72 s on 16 vCPUs (Intel Xeon).", "Together these used 33 vCPU-minutes."]}}